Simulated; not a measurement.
{"formula": "BiVO4", "space_group": "I4_1/a", "property": "the gap and the moments in HISS, a hybrid with two range separations", "method": {"name": "a middle-range hybrid, starting from the crystal as relaxed in r²SCAN", "program": "dft", "run_in": "HISS", "in_general": "HISS has exact exchange only at middle range (Lucero et al., 2012). Spin–orbit coupling and zero-point motion are left out. Allowing for those, in our tests it usually beat HSE06 in main-group semiconductors above 1.5 eV (tetrahedral ones mostly within 0.3), copper and silver halides, and wide-gap ionic crystals, though there it stays too narrow. Narrower gaps were too wide, and transition-metal oxides' by up to 3 eV. The DFT code gives the levels and the moments, and our own scripts find the band edges among them.", "caveats": ["Spin–orbit coupling, which is left out, may narrow this gap. In our tests on 266 insulators with bismuth, pooled over methods from PBE and r²SCAN to hybrids and G₀W₀, it took 0.45 eV off the gap in the median, and up to 1.7.", "The authors of HISS fitted its three parameters partly to the band gaps of a small set of solids, and this crystal may have been among them."]}, "notes": ["The DFT code calculated the crystal as relaxed in r²SCAN, with no atom moved, in HISS, which has exact exchange only at middle range, on PBE: at most 36%, where two electrons are 0.8 Å apart, and none where they meet or are far apart."], "structure": {"origin_choice": 2, "cell": {"a": 5.121, "c": 11.624}, "sites": [["Bi", "4a", 0, 0.25, 0.125], ["V", "4b", 0, 0.25, 0.625], ["O", "16f", 0.1391, -0.001, 0.2963]], "relaxed_in": "r²SCAN", "starting_structure": "a calculated one from the Materials Project"}, "values": {"band_gap_by_HISS_in_eV": 3.79, "excess_of_the_least_direct_gap_over_the_band_gap_by_HISS_in_eV": 0.09}, "notes_on_the_results": {"notes": ["Band gap (HISS): 3.79 eV, indirect, from a point near k = (0.32, 0.35, 0) to a point near k = (0.09, 0.5, 0). The least direct gap is 3.87 eV, at a point near k = (0.11, 0.46, 0). Spin–orbit coupling, which is left out, may narrow this gap. In our tests on 266 insulators with bismuth, pooled over methods from PBE and r²SCAN to hybrids and G₀W₀, it took 0.45 eV off the gap in the median, and up to 1.7. r²SCAN's own gap is 2.42 eV, and its least direct gap is 2.49 eV. Here k is in the reciprocal axes of the conventional cell."]}, "run_times": {"this_calculation": ["HISS single point with band energies (12 atoms, 75 k-points, bands at 7 k-points): 90 s on 16 vCPUs (AMD EPYC)."]}}